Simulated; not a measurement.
{"formula": "BaPb", "space_group": "Cmcm", "property": "orbital make-up of the electronic states", "method": {"name": "r²SCAN, with Löwdin's projections of the states", "program": "our DFT code", "known_error": "In our tests on 61 crystals, our DFT code and VASP agreed within 0.05 eV on a centre and 1 point on a share nine times in ten, but another choice of orbitals often changes a share by 10 to 60% of itself, and typically moves a centre by 0.1 eV, or by 0.3 for an early metal's d and 0.7 for a metal's p."}, "notes": ["Our DFT code projects the states on free atoms' orbitals, made orthogonal by Löwdin's method, and our own script averages over energy, so counts and shares are approximate.", "A shell's centre is the mean energy of the middle 80% of its filled states, over all its element's atoms, and its marks are the means around their 10% and 90% points. Its count includes its share of the bonds, so a formally empty shell has one too.", "Energies are from the Fermi level, and states are counted down to −17 eV. A shell may have gaps between its marks, so its centre is a mean and needn't be a level. Weight in a distant band can pull a mark far out, and the centre too.", "Densities of states are of both spins, and are converged to about 5%, except beside narrow peaks and in dips. Those at the Fermi level are averaged over about 0.1 eV, so beside a steep edge they take in its tail.", "The rest of the states lies in shells that aren't named, such as most elements' outer s, or in no orbital, as between the atoms. Most metals' empty p shells aren't projected on, so their neighbours' counts and shares take in part of that weight.", "The empty d shell of Ba is projected on for the shares, and not for the counts.", "The d shell of Ba is wide enough to take in part of the neighbours' states, so its weight at the Fermi level can be too high.", "These states are calculated without spin–orbit coupling, which would split Ba 5p and Pb 6p."], "values": {"filled_shells": {"Ba 5p": {"electrons_per_atom": 5.9, "centre_eV": -14.45, "lower_mark_eV": -14.7, "upper_mark_eV": -14.3}, "Pb 6s": {"electrons_per_atom": 1.7, "centre_eV": -8.48, "lower_mark_eV": -9.8, "upper_mark_eV": -6.7}, "Pb 6p": {"electrons_per_atom": 3.5, "centre_eV": -1.69, "lower_mark_eV": -4.9, "upper_mark_eV": -0.8}}, "states_at_the_fermi_level_per_eV_per_atom": 0.28, "mean_states_per_eV_per_atom_in_ranges_from_the_fermi_level": {"−1.5 to 0 eV": 0.67, "−0.3 to 0 eV": 0.21, "0 to 0.3 eV": 0.54, "0 to 1.5 eV": 0.72}, "shares_at_the_fermi_level_percent": {"Ba 5d": 48, "Pb 6p": 35, "Pb 6s": 5, "the rest": 12}, "states_at_the_fermi_level_per_eV_per_atom_of_its_element": {"Ba 5d": 0.27, "Pb 6s": 0.026, "Pb 6p": 0.2}}, "structure": {"cell": {"a": 5.388, "b": 12.736, "c": 4.867}, "sites": [["Ba", "4c", 0, 0.1318, 0.25], ["Pb", "4c", 0, 0.422, 0.25]], "relaxed_in": "r²SCAN", "starting_structure": "a calculated one from the Materials Project"}, "ground_state": {"method": "r²SCAN", "program": "our DFT code", "energy_above_hull_meV_per_atom": 0, "magnetic_order": "none"}, "notes_on_the_results": {"notes": ["Within 1.5 eV of the Fermi level the density of states, per eV and atom and averaged over about 0.1 eV, is highest (1.39) at −1.30 eV. It stays above half of that from −1.68 to −0.83 eV, which reaches beyond those 1.5 eV. Within 1.5 eV of the Fermi level it is lowest (0.19) at −0.25 eV."]}, "run_times": {"this_property": ["Our DFT code, r²SCAN single point with density of states, 2 runs (4 atoms, 7×7×7 k-mesh, 2,366-point k-mesh for the density of states): 13 to 15 s each on 16 vCPUs (AMD EPYC).", "Of these, the runs added for the analysis of the shells (methods run: r²SCAN) used 4.0 vCPU-minutes.", "Of these, the runs added for the analysis of the Fermi level (methods run: r²SCAN) used 3.5 vCPU-minutes.", "A calculation may also rest on runs that weren't added for it."]}}